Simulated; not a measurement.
{"formula": "CuS", "space_group": "P6_3/mmc", "property": "the optical frequencies, with the atoms that move in each", "method": {"name": "lattice dynamics at Γ, starting from the crystal as relaxed in HSE06", "program": "our DFT code", "run_in": "HSE06", "as_run": ["Our DFT code calculated the vibrations at Γ from displacements in HSE06, for the relaxed crystal, in its magnetic order. No second code here has checked a metal's vibrations in a hybrid."], "in_general": "The harmonic frequencies at the zone centre of the primitive cell are calculated in the ground state's own method and magnetic order, for a metal or an insulator. They leave out the longitudinal shift, anharmonicity and the rest of the zone, so they can't show that a crystal is stable. Against 15 or more crystals' measurements, r²SCAN's and HSE06's highest frequency was typically 2 or 3% off, more if soft. Our DFT code gives the force constants, or VASP the forces on displaced atoms, from which our own scripts take them. The scripts impose the crystal's symmetry and the acoustic sum rule, and find the modes."}, "caution": "Some of these results are doubtful; see the notes after them.", "structure": {"cell": {"a": 3.809, "c": 16.421}, "sites": [["Cu", "2c", "1/3", "2/3", 0.25], ["Cu", "4f", "1/3", "2/3", 0.607], ["S", "2d", "1/3", "2/3", 0.75], ["S", "4e", 0, 0, 0.0628]], "relaxed_in": "HSE06", "starting_structure": "a measured one from the Crystallography Open Database"}, "values": {"lowest_optical_vibration_at_Γ_in_cm⁻¹": 17, "highest_vibration_at_Γ_without_the_longitudinal_shift_in_cm⁻¹": 511}, "notes_on_the_results": {"notes": ["Our DFT code calculated the vibrations at Γ from displacements in HSE06, for the relaxed crystal, in its magnetic order. No second code here has checked a metal's vibrations in a hybrid.", "Optical vibrations at Γ in cm⁻¹, each with the element that has the largest share of its kinetic energy: 17 (×2, 68% Cu), 23 (×2, 69% Cu), 29 (×2, 68% Cu), 48 (100% Cu), 51 (93% Cu), 66 (×2, 81% Cu), 69 (×2, 81% Cu), 104 (88% Cu), 110 (75% Cu), 142 (100% Cu), 191 (64% S), 203 (75% S), 225 (×2, 68% S), 225 (×2, 68% S), 258 (×2, 81% S), 259 (×2, 81% S), 266 (88% S), 276 (95% S), 338 (×2, 67% S), 340 (×2, 67% S), 510 (100% S), 511 (100% S).", "The lowest frequency is too near zero to tell whether the crystal would distort, since for such a vibration a real one under 20 cm⁻¹ can't be told from an imaginary one.", "Each element's frequency in cm⁻¹, if one of its atoms moved in every primitive cell, all in step, with the other atoms held, as a root mean square over sites and directions: Cu 141 and S 278. That leaves out the forces between an atom and its own copies, the nearest 3.8 Å away, so an atom that moved alone could be far faster. The root mean square of all the frequencies at Γ, with the three acoustic ones as zero, is 220 cm⁻¹."], "on_the_method": {"caveats": ["The lowest frequency is too near zero to tell whether the crystal would distort, since for such a vibration a real one under 20 cm⁻¹ can't be told from an imaginary one."]}}, "run_times": {"this_calculation": ["Our DFT code, HSE06 finite-difference Γ-point phonons with their ground state (12 atoms, 507 k-points, spin-polarised): 2.1 h on 32 vCPUs (Intel Xeon).", "Our DFT code, r²SCAN single point with band energies (12 atoms, 300 k-points, bands at 114 k-points): 5 s on 16 vCPUs (AMD EPYC).", "Together these used 68 vCPU-hours."]}}